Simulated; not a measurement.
{"formula": "Hf3TiO8", "space_group": "P-1", "property": "point defect", "of": {"defect": "Gd on Hf's site", "site": ["Hf", "2i", 0.2154, 0.2859, 0.4804]}, "method": {"name": "HSE06 supercell at one k-point, with the atoms relaxed from where r²SCAN left them after a search in PBEsol, and corrected for its size, with r²SCAN's changes of energy in a larger supercell of 192 atoms, with the 4f electrons of Gd held in the core, as many as Gd³⁺ has", "program": "VASP 6.6.1, with our DFT code for the band gap and the permittivities, and pydefect 0.10.1 for the correction", "known_error": "This sort of defect wasn't checked systematically, but donors' levels deeper than 0.1 eV were 0.3 eV from measured ones on average, and anion vacancies' 0.5 eV; any level at which the 4f shell of Gd gains or loses an electron is missing, and so is any charge that needs one; it binds localised holes less deeply than our study in r²SCAN, by up to 2 eV in the widest gaps; those tests had no larger supercell and no relaxation in the hybrid."}, "notes": ["The 4f electrons of Gd are held in the core, so any band edge, level or trapping that they would bring is left out.", "This Gd has no valence electron left to give once the defect's charge is −1, so at +1 the further holes are on the host's atoms. Only the nearest neighbours are listed, so longer bonds may be left out. An element's sites are numbered in the order in which the structure lists them.", "In such a compound of Ti, HSE06's gap may be too wide as well as too narrow, and the levels' depths err with it.", "The remaining notes are on the crystal's structure and ground state.", "In a wide-gap oxide of Ti, V, Nb, Ta, Mo or W, the gap in r²SCAN is typically 0 to 15% below the measured edge of absorption, by our tests."], "caution": "Some of these results are doubtful; see the notes after them.", "structure": {"cell": {"a": 5.044, "b": 5.26, "c": 10.203, "alpha": 90.66, "beta": 90.83, "gamma": 99.17}, "sites": [["Hf", "2i", 0.2154, 0.2859, 0.4804], ["Hf", "2i", 0.2183, 0.2916, 0.9786], ["Hf", "2i", 0.2201, 0.794, 0.7704], ["Ti", "2i", 0.2484, 0.7938, 0.2731], ["O", "2i", 0.0391, 0.0346, 0.6243], ["O", "2i", 0.0505, 0.0217, 0.1219], ["O", "2i", 0.0613, 0.533, 0.6248], ["O", "2i", 0.0633, 0.5293, 0.1342], ["O", "2i", 0.4273, 0.6471, 0.407], ["O", "2i", 0.426, 0.6567, 0.9168], ["O", "2i", 0.4337, 0.137, 0.3383], ["O", "2i", 0.4449, 0.16, 0.8323]], "relaxed_in": "r²SCAN", "starting_structure": "an ordered model of a disordered alloy, made by putting other elements into a structure from the Materials Project or the Crystallography Open Database and relaxing it with the learned potential PET-OMat"}, "values": {"host_band_gap_eV": 4.67, "stable_charges": null, "transition_levels": [{"charges": "+1/-1", "above_valence_band_eV": null, "below_conduction_band_eV": null}]}, "ground_state": {"method": "r²SCAN", "program": "our DFT code", "energy_above_hull_meV_per_atom": 27, "magnetic_order": "none"}, "notes_on_the_results": {"notes": ["Charges from +1 to −1 were calculated, in a supercell of 96 atoms whose images lie 10.5 Å apart. There, at one mean-value k-point, away from Γ, VASP relaxed 81 defect structures with PBEsol, and then, with r²SCAN, the best at each charge that the defect held. A relaxation stops, often at its first step in the second functional, once it is predicted to gain under 4 meV more in the first or 8 meV in the second, and that gain is counted. One that runs out of steps may have up to 50 meV left. The size correction (after Kumagai and Oba) uses a static permittivity of 18 to 30 by axis. Each of three sites of Hf had its own search through the charges. The numbers here are for the site Hf1, on which the defect costs least in r²SCAN, to within 0.05 eV, at a charge of 0.", "VASP then relaxed the perfect cell and three of the defect's structures in HSE06, on the same lattice. The perfect cell's atoms moved by up to 0.02 Å, which gained 0.06 eV, and the defect's structures were given the same moves beforehand. The valence-band top is the perfect cell's highest level, moved by r²SCAN's step from its k-point to the true top. The gap of 4.67 eV is HSE06's by our DFT code on r²SCAN's structure, plus the 0.08 eV by which relaxing widened it at the cell's k-point. These values leave out spin–orbit coupling, which hardly changes the ground state's gap.", "The study in r²SCAN has these doubts. At a charge of +1, but for the move of the valence-band top to HSE06's, holes are bound hardly more deeply than in the perfect crystal, if at all, and may lie on the host. So that charge isn't counted. The charge 0 misses being stable by 0.10 eV. But its hole is taken to move with the valence-band top from r²SCAN to HSE06, which adds 0.67 eV, while those at +1 aren't, in much the same structure. So it may be stable, and its energy and levels aren't settled. Whether a charge more positive than 0 is stable isn't known, since that turns on an energy that this method can't give. The hybrid started only from its structures, so a level beside a charge of +1 isn't settled here either.", "With r²SCAN, VASP also relaxed the states that are stable or nearly so in a larger supercell, of 192 atoms whose images lie 13.4 Å apart, and corrected them likewise. That changed their energies by −0.03 eV at +1, +0.14 eV at 0 and −0.04 eV at −1. HSE06 wasn't run in that cell, and its energies at those charges are given the same changes.", "As the Fermi level rises through the gap, the defect's charge seems to go from +1 to −1. (+1/−1) isn't settled, and came out 0.94 eV above the valence-band top and 3.73 eV below the conduction-band bottom. It takes more than one electron at once (negative U), and there the charge 0 lies 0.36 eV higher.", "Counting from the valence-band top, the study from r²SCAN's energies, in HSE06's gap of 4.59 eV on r²SCAN's structure, has (+1/−1) at 0.77 eV. Not all of that study's levels are settled.", "At a charge of −1, it has 7 O at 2.19 to 2.33 Å, where Hf had 7 O at 2.06 to 2.20 Å. At a charge of +1, it has 7 O at 2.17 to 2.35 Å, where Hf had 7 O at 2.06 to 2.20 Å, and one O atom has moved 1.2 Å off its site, and two O have formed a bond of 1.45 Å.", "The defect's own relaxation in HSE06 gained 0.05 eV at +1, 0.06 eV at 0 and 0.01 eV at −1.", "The following capture's numbers are only for information, and aren't settled, since one of its two states isn't counted as stable. At a charge of 0 the defect can capture an electron from the conduction-band bottom, which frees 4.09 eV. The atoms then move, by 3.8 amu^½ Å in mass-weighted distance, and give 1.70 eV to phonons, so the emission peaks at 2.39 eV. Of that relaxation, 0.24 eV is the correction for the cell's size, mostly for the ions' polarisation beyond it. The motion and its forces are only those within the cell. By the forces that set off that motion, the phonons' mean energy is 52 meV, and so the Huang–Rhys factor is 32. That makes the band 0.70 eV wide at half its height in the cold, and 0.80 eV at 300 K. The two states' parabolas cross 0.84 eV up, which is the classical barrier to capture without light. Any error in HSE06's gap passes into these energies. This capture is at the level (0/−1), 0.58 eV above the valence-band top and 4.09 eV below the conduction-band bottom. That isn't among the levels above, since the state at a charge of 0 misses being stable by 0.36 eV where it comes nearest. In that state, with one unpaired electron and 77% of the atoms' spin on two O, it has 7 O at 2.19 to 2.35 Å, where Hf had 7 O at 2.06 to 2.20 Å.", "The levels on the other sites are only for information, and are from r²SCAN's energies in the first supercell, counted from HSE06's valence-band top. On Hf2 it costs 0.01 eV more in mid-gap, and has (+1/0) at 0.58 eV; (0/−1) at 0.64 eV. On Hf3 it costs 0.31 eV more in mid-gap, and has (+1/0) at 0.73 eV; (0/−1) at 0.76 eV."]}, "run_times": {"this_property": ["Our DFT code, r²SCAN single point (24 atoms, 40 k-points): 21 s on 4 vCPUs (Intel Xeon 6975P-C).", "Our DFT code, HSE06 single point with band energies (24 atoms, 18 k-points, bands at 7 k-points): 2.8 min on 16 vCPUs (AMD EPYC).", "Our DFT code, r²SCAN single point with band energies (24 atoms, 72 k-points, bands at 4 k-points): 32 s on 4 vCPUs (Intel Xeon 6975P-C).", "Our DFT code, r²SCAN DFPT Γ-point phonons, permittivity and Born charges with their ground state (24 atoms, 40 k-points, further k-points of its own for the field's response): 3.3 min on 16 vCPUs (Intel Xeon).", "pydefect, finite-size charge corrections, 108 runs: 2 to 5 s each on 4 vCPUs, summing to 4.5 min.", "Its runs, timed or not, include those on the perfect crystal, and the semilocal search for the defect's structures."]}}